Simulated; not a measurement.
{"formula": "Bi6GeTe10", "space_group": "R-3m", "property": "electronic permittivity and Born charges", "method": {"name": "HSE06 perturbation theory, with the ions held, on the structure from r²SCAN+rVV10", "program": "dft", "known_error": "In our tests of HSE06 on 19 crystals without moments, the electronic permittivity was typically 2% from the measured one, and at worst 35% too low."}, "notes": ["Those differ slightly, which adds to the error of any difference between the runs, and can by itself fail a check.", "The structure's stability wasn't tested in HSE06.", "The remaining notes are on the crystal's structure and ground state.", "Without spin–orbit coupling, the gap in r²SCAN+rVV10 of a compound of Pb, Bi or Po can be far wider than the real one, as it is in PbTe and Bi₂Te₃.", "With spin–orbit coupling a gap in r²SCAN+rVV10 is usually too narrow, so it needn't be nearer the real one than the gap without."], "caution": "Some of these results are doubtful; see the notes after them.", "values": {"electronic_permittivity": null, "refractive_index": null, "principal_refractive_indices": null, "birefringence": null, "reflectance_below_the_gap": null, "electronic_polarisability_Å3_per_formula_unit": null, "electronic_permittivity_tensor": null, "born_charges_e": null}, "structure": {"cell": {"a": 4.37, "c": 104.72}, "sites": [["Bi", "6c", 0, 0, 0.2365], ["Bi", "6c", 0, 0, 0.2979], ["Bi", "6c", 0, 0, 0.4693], ["Ge", "3a", 0, 0, 0], ["Te", "6c", 0, 0, 0.0519], ["Te", "6c", 0, 0, 0.1164], ["Te", "6c", 0, 0, 0.1809], ["Te", "6c", 0, 0, 0.349], ["Te", "6c", 0, 0, 0.4137]], "relaxed_in": "r²SCAN+rVV10", "starting_structure": "a guess, made by putting other elements into another crystal's structure, and relaxing or resizing it with learned potentials"}, "ground_state": {"method": "r²SCAN+rVV10", "program": "dft", "energy_above_hull_meV_per_atom": 7, "magnetic_order": "none"}, "notes_on_the_results": {"notes": ["The numbers that follow are only as calculated, and are too unsure to count as results. The response to a field didn't converge with the k-points of our usual mesh, and no finer one was run.", "Electronic permittivity ε∞, with the ions held: 23.71 in the plane of a and b and 17.16 along c, with a mean of 21.53. Well below the gap and above the vibrations, the mean gives a refractive index of 4.640, and the birefringence is 0.727, with the lower index for a field along c.", "Born charges in e, as means over directions, with their range over an element's sites: Bi +6.21 to +6.50, Ge +6.52, Te −6.15 to −3.37.", "Where the gap without exact exchange is narrow or closed, as it is here, HSE06's electronic permittivity can be far off.", "Spin–orbit coupling closes the gap in r²SCAN+rVV10, so these values, which leave it out, may be far off."]}, "run_times": {"this_property": ["HSE06 single point (17 atoms, 25 k-points): 44 s on 16 vCPUs (AMD EPYC).", "HSE06 DFPT permittivity and Born charges with their ground state (17 atoms, 25 k-points): 32 min on 32 vCPUs (AMD EPYC).", "r²SCAN DFPT permittivity and Born charges with their ground state, 2 runs (17 atoms): 2.7 min (25 k-points) and 20 min (100 k-points, 240-point k-mesh for the field's response in a reduced basis) on 16 vCPUs (AMD EPYC).", "r²SCAN DFPT permittivity and Born charges with their ground state (17 atoms, 361 k-points, further k-points of its own for the field's response): 9.4 min on 16 vCPUs (AMD EPYC).", "Together these used 26 vCPU-hours."]}}